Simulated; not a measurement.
{"formula": "Sc3Zr", "space_group": "Imm2", "property": "optical response and colour of a metal", "method": {"name": "r²SCAN", "program": "dft", "known_error": "In our tests on 21 metals, its reflectance near 633 nm missed the measured one by 4 percentage points in the median, but by 19 to 28 in copper, TiN and AuAl₂, and in an earlier test by 38 in VN."}, "notes": ["The spectrum is that of independent particles, without local fields or spin–orbit coupling. The free electrons' damping isn't calculated, but taken as 0.1 eV. The transitions between bands are smeared by 0.1 eV, and their lifetimes, which would smooth peaks and dips, are left out.", "A reflectance is a flat surface's at normal incidence, and the colour is that of its mirror reflection in daylight. They and ε are means over polarisations. The film is free-standing and has that mean ε, and the sunlight is AM1.5G. The sphere is far smaller than the wavelength, and a value for a range is a mean over photon energy.", "These are the figures of the magnetic order that is given, and can change much with that order. The plasma energy and colour can be far off if the moments are false.", "The lowest plasmon is taken as the first energy at which ε₁ rises through zero with an ε₂ under 2, or under 5 if that zero is sharp. The strongest peak of energy loss can lie far higher."], "caution": "The crystal's structure or ground state is in some doubt; see the notes after the results.", "structure": {"cell": {"a": 3.273, "b": 10.348, "c": 5.745}, "sites": [["Sc", "2a", 0, 0, 0], ["Sc", "4d", 0, 0.2497, 0.3244], ["Zr", "2b", 0, 0.5, 0.9884]], "relaxed_in": "r²SCAN", "starting_structure": "a calculated one from the Alexandria database"}, "values": {"unscreened_plasma_energy_of_free_electrons_eV": 2.5, "least_unscreened_plasma_energy_over_polarisations_eV": 2.11, "polarisation_of_plasmon_and_onset": "along b", "lowest_plasmon_eV": 7.87, "interband_onset_eV": null, "reflectance_percent": {"450 nm": 58, "550 nm": 55, "633 nm": 56, "650 nm": 55}, "permittivity_at_633_nm": {"ε1": 1.4, "ε2": 24}, "interband_ε2": {"0.5 eV": 58, "0.75 eV": 35, "1 eV": 28, "1.25 eV": 23, "1.5 eV": 21, "2 eV": 24, "3 eV": 12, "5 eV": 4.4}, "colour_CIELAB": {"L*": 80, "a*": 1, "b*": -2, "C*": 2}, "sunlight_absorbed_by_an_opaque_piece_percent": 44, "daylight_through_a_10_nm_film_percent": 21, "width_of_hyperbolic_range_eV": 0.0, "absorption_of_a_small_sphere_in_water_um2_per_um3": {"400 to 700 nm": 15, "700 to 1350 nm": 5.5}, "mean_interband_ε2_from_800_to_2500_nm": 30}, "ground_state": {"method": "r²SCAN", "program": "dft", "energy_above_hull_meV_per_atom": 19, "magnetic_order": "ferromagnetic"}, "notes_on_the_results": {"notes": ["The free electrons' plasma energy is 2.50 eV (2.6 along a, 2.8 along b and 2.1 along c). The plasmon is given for light polarised along b, where the crystal conducts best. That polarisation's ε₁ first rises through zero at 1.38 eV, but with an ε₂ of 22 that is too damped to count as a plasmon. The lowest zero that is sharp, or has little loss, is the plasmon at 7.87 eV. By axis, the lowest plasmons are: 6.06 eV (a zero at 0.28 eV is too damped) along a, 7.87 eV (a zero at 1.38 eV is too damped) along b and 5.99 eV (a zero at 0.17 eV is too damped) along c.", "Up to 8 eV, the mean ε₂ of the transitions between bands has a local peak of 6.3 at 6.9 eV. For light polarised along b, the ε₂ of the transitions between bands is already over 1 at 0.3 eV, the lowest energy that is looked at, so no onset is given. A clear window, in which it stays under 1 just above the plasmon, is looked for only where the plasmon lies under 5 eV.", "At 633 nm, by axis, ε is 3.4 + 25i along a, 1.1 + 24i along b and −0.13 + 24i along c.", "The absorption of a small sphere of it in water has no strong, clear peak between 0.5 and 5 eV, but rises to 122 μm² per μm³ by 5 eV. The sphere's plasmon needs ε₁ near −3.5 and a small ε₂.", "From 0.80 eV to 1.37 eV, ε₁ is negative for one polarisation and positive for another, and that is the widest of several such stretches. But to count as hyperbolic it has to be larger in size than ε₂ in both, and no such range is 0.05 eV wide. Within that stretch it comes nearest at 1.04 eV, where ε is 6.2 + 24i along a, −8.4 + 33i along b and 3.9 + 24i along c.", "The remaining notes are on the crystal's structure and ground state.", "DFT often gives a metal weak moments that the real one lacks, so this one's may not be real."]}, "run_times": {"this_property": ["r²SCAN single point with independent-particle optics (4 atoms, 2,400 k-points, 1,200-point k-mesh for the optics, 73 bands, k·p interpolation between the k-points, spin-polarised): 61 s on 16 vCPUs (AMD EPYC)."]}}